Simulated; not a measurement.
{"formula": "LiMn5Br12", "space_group": "C2/m", "property": "plasma frequency and Fermi velocity", "method": {"name": "r²SCAN+U+rVV10 (U = 1.7 eV on Mn)", "program": "The DFT code and BoltzTraP2 26.3.1", "known_error": "In our tests on 28 metals, its plasma frequencies missed the measured ones by 13% in the median and were mostly too high, most of all in the magnets Fe and FeSn, at 1.7 and 2.6 times the measured."}, "notes": ["BoltzTraP2 interpolated the bands from 330 irreducible k-points. The sums over the Fermi surface are at 300 K, without spin–orbit coupling. The plasma frequency is Drude's, unscreened. All electrons are taken to have one mean free path λ, which isn't calculated. Correlations that make electrons heavier are left out.", "These figures depend on the U, and this method can leave a real Mott insulator metallic.", "These are the figures of the magnetic order that is given, and can change much with that order.", "The remaining notes are on the crystal's structure and ground state.", "r²SCAN+U+rVV10 can choose the wrong magnetic order, or give one to a crystal that really has none."], "caution": "The crystal's structure or ground state is in some doubt; see the notes after the results.", "values": {"plasma_frequency_eV": 0.64, "rms_fermi_velocity_1e5_m_per_s": 1.04, "resistivity_times_mean_free_path_1e-16_ohm_m2": 137, "lowest_plasma_frequency_eV": 0.26, "highest_plasma_frequency_eV": 0.89, "resistivity_times_mean_free_path_along_best_axis_1e-16_ohm_m2": 77.5, "resistivity_times_mean_free_path_along_worst_axis_1e-16_ohm_m2": 534, "spin_polarisation_of_current_percent": 100}, "structure": {"cell": {"a": 6.582, "b": 11.571, "c": 12.607, "beta": 80.89}, "sites": [["Li", "2a", 0, 0, 0], ["Mn", "2d", 0, 0.5, 0.5], ["Mn", "4g", 0, 0.3365, 0], ["Mn", "4h", 0, 0.1665, 0.5], ["Br", "4i", 0.1287, 0, 0.6232], ["Br", "4i", 0.2985, 0, 0.1211], ["Br", "8j", 0.1287, 0.3333, 0.6226], ["Br", "8j", 0.2161, 0.1707, 0.881]], "relaxed_in": "r²SCAN+U+rVV10 (U = 1.7 eV on Mn)", "starting_structure": "a guess, made by putting other elements into another crystal's structure, and relaxing or resizing it with learned potentials"}, "ground_state": {"method": "r²SCAN+U+rVV10", "program": "dft", "energy_above_hull_meV_per_atom": 16, "magnetic_order": "ferromagnetic", "kind_of_order_is_decided_in_this_method": false}, "notes_on_the_results": {"notes": ["The plasma frequency is 0.89 eV along a, 0.62 along b and 0.26 normal to the ab plane, with a root mean square of 0.64.", "The resistivity times λ is 77.5 × 10⁻¹⁶ Ω m² along a, 142 along b and 534 normal to the ab plane, with a harmonic mean of 137.", "The mean plasma frequency is 0.64 eV for the majority spin and 0.00 eV for the minority spin, which add in squares. In these sums the two spins have 0.39 and 0.00 states per eV and atom. With one relaxation time, the current's spin polarisation is 100%, in favour of the majority spin.", "The remaining notes are on the crystal's structure and ground state.", "The magnetic order is undecided, since the lowest states are too close to rank with confidence.", "The ground state's Fermi level lies about 0.2 eV below a gap of about 3.1 eV, with 1 hole between them for every 18 atoms.", "The crystal comes out as a metal with its U, which suits insulators: a U favours moments, and an order of charges or orbitals that would open a gap can be missed."]}, "run_times": {"this_property": ["r²SCAN+U+rVV10 single point with band energies, 5 runs (18 atoms, 256 k-points, spin-polarised): from 47 s (bands at 141 k-points) to 2.5 min (bands at 320 k-points) on 16 vCPUs, summing to 6.9 min.", "BoltzTraP2, band interpolation and Boltzmann transport, 3 runs (18 atoms, 8 bands): from 3 s (47 irreducible k-points) to 3 s (330 irreducible k-points) on 4 vCPUs (AMD EPYC), summing to 9 s.", "Together these used 1.9 vCPU-hours."]}}